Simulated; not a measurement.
{"formula": "ZnPuO4", "space_group": "Pnc2", "property": "refractive index and optical absorption", "method": {"name": "r²SCAN by independent particles, moved to HSE06's gap, without excitons, local fields, phonons or spin–orbit coupling", "program": "dft", "known_error": "We have no test on magnets, and in our tests on 54 other crystals with direct gaps over 1.2 eV, it missed the refractive index measured below the gap by 3% on average."}, "notes": ["Spin–orbit coupling, which is left out, splits a partly filled f shell, and may change the gap and this spectrum markedly.", "The onsets share the error of HSE06's gap. We have no test on such magnets, and in our tests on four magnetic dioxides of actinides HSE06 missed the measured gap by 0.3 eV on average.", "Coordinates of k are in the reciprocal axes of the conventional cell.", "The remaining notes are on the crystal's structure and ground state.", "A partly filled 5f shell has several states in r²SCAN, and a calculation can end in one that is up to 0.1 eV per atom above the lowest, with another gap and another ranking of the magnetic orders.", "r²SCAN puts the filled 5f levels of plutonium too high and the empty ones too low, so the real gap may be much wider than r²SCAN's, as it was by 1.5 to 2 eV in our tests of three dioxides.", "r²SCAN can choose the wrong magnetic order, or give one to a crystal that really has none."], "caution": "Some of these results are doubtful; see the notes after them.", "structure": {"cell": {"a": 4.997, "b": 4.981, "c": 6.144}, "sites": [["Zn", "2a", 0, 0, 0], ["Pu", "2b", 0.5, 0, 0.3355], ["O", "4c", 0.2069, 0.2294, 0.319], ["O", "4c", 0.3101, 0.7227, 0.5725]], "relaxed_in": "r²SCAN", "starting_structure": "a calculated one from the Alexandria database"}, "values": {"refractive_index_at_long_wavelengths": 2.32, "electronic_permittivity": 5.38, "refractive_index_at_589_nm": 2.5, "refractive_index_at_589_nm_by_polarisation": {"along a": 2.44, "along b": 2.51, "along c": 2.54}, "birefringence_at_long_wavelengths": 0.029, "birefringence_at_589_nm": 0.104, "abbe_number": null, "onset_of_direct_absorption_at_1_per_μm_eV": 2.66, "onset_above_band_gap_eV": 0.36, "onset_of_direct_absorption_at_10_per_μm_eV": 2.75, "direct_absorption_at_589_nm_per_μm": 0, "efficiency_of_an_ideal_solar_cell_0.5_μm_thick_by_direct_absorption_percent": 8.8}, "ground_state": {"method": "r²SCAN", "program": "dft", "energy_above_hull_meV_per_atom": 64, "magnetic_order": "ferromagnetic", "kind_of_order_is_decided_in_this_method": false}, "notes_on_the_results": {"notes": ["Every transition is moved up by 1.61 eV, which makes the least direct gap 2.29 eV, as in HSE06. That is also its band gap.", "The transition across r²SCAN's least direct gap, at the zone-boundary point k = (0.5, 0, 0), is forbidden or nearly so: its Kane energy 2|p|²/m is under 0.01 eV. No transition at that point up to 3.0 eV higher has a mean Kane energy of 1 eV.", "Direct absorption that is under 1 per μm, but can still matter in a thick piece, begins at the least direct gap of 2.29 eV.", "The polarisations' onsets lie close together: their spread, from where one reaches 1 per μm to where all do, is 0.04 eV.", "Up to 9 eV, the mean ε₂, smoothed by 0.1 eV, has peaks of 2.8 at 2.9 eV, 3.6 at 3.9 eV and 5.0 at 7.0 eV.", "The mean index rises by 0.2654 from 656 to 486 nm, for an Abbe number of 5.6, which doesn't count, since the crystal absorbs at or near those wavelengths.", "Sunlight (AM1.5G) offers 9.1 mA/cm² above the band gap of 2.29 eV, of which a film 500 nm thick on a mirror, with no reflection at its front, absorbs 4.8. With only the radiative loss of a perfect absorber with that gap, a film's efficiency would be 8.8%. That is as uncertain as the absorption near the edge.", "The shift exceeds the gap that it corrects, so the strength of the absorption near the edge is uncertain. Where that absorption is strong, the index is uncertain too, even at long wavelengths. In a magnet one shift for all transitions is crude, and those within an ion's own shell, which colour many such crystals, are missing. With Pu, spin–orbit coupling could lower the edge by anything from almost nothing to about 1.2 eV, and no value from this spectrum is corrected for that. If p, d or f levels of Pu form a band edge, spin–orbit coupling mixes them, which can brighten a weak or forbidden transition, though not one that parity forbids. r²SCAN misplaces the f levels of Pu, so the transitions from or to them are unreliable.", "The remaining notes are on the crystal's structure and ground state.", "The ground state's moments on plutonium are the spins alone, without the orbital moments that spin–orbit coupling brings. The real moments on plutonium, and their order, may be quite different, or they may vanish.", "The magnetic order is undecided, since the lowest states are too close to rank with confidence.", "The gap depends on the order: in r²SCAN and on the same k-points, another state, with opposed spins and no net moment, has a gap that is 0.10 eV wider."]}, "run_times": {"this_property": ["HSE06 single point with band energies, 2 runs (12 atoms, 54 k-points, bands at 7 k-points, spin-polarised): 2.6 to 3.1 min each on 16 vCPUs (AMD EPYC).", "PBEsol+U single point, 2 runs (12 atoms, 3×3×3 k-mesh, spin-polarised): 8 to 9 s each on 4 vCPUs.", "PBEsol+U search for the lowest filling of the orbitals (12 atoms, 3×3×3 k-mesh, spin-polarised, light settings): 29 s on 4 vCPUs (AMD EPYC).", "r²SCAN single point with independent-particle optics, 2 runs (12 atoms, 240 k-points, spin-polarised): 82 s (1 k-point for the optics, 40 empty bands) and 9.9 min (59 empty bands, k·p interpolation between the k-points) on 4 vCPUs (AMD EPYC).", "Together these used 2.3 vCPU-hours."]}}